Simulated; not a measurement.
{"material": "CuZn(110) on MoC(10−11) (tungsten carbide structure)", "family": "metal films on conducting carbides and nitrides", "design": {"metal": "CuZn(110)", "substrate": "MoC(10-11)"}, "interface": "CuZn(110) on MoC(10−11) (tungsten carbide structure)", "metal_structure": "caesium chloride", "model": "A clean film on a clean face, at 0 K. It is strained to a common cell with at least six of its atoms to a layer, and never to a smaller one or a multiple of that, even where the two lattices match, so it usually meets the face at many different sites. The work of adhesion is the work to part them, or twice the metal's surface energy if that is less. The contact angle follows from it by the Young–Dupré equation.", "method": "r²SCAN+rVV10 with PAW at 450 eV, in the DFT code. The learned potential PET-MAD searched for the face's reconstruction and the film's placing, and DFT relaxed the lowest that it found, with the ceramic's lower half held and the film's outer layers rigid. There is no dipole correction. Each material's crystal and surface energy, and an insulator's band edges, were calculated once beforehand, and aren't among this design's timed runs.", "check_against_measurements": {"summary": "The work of adhesion was compared with published wetting, mostly read at second hand (Samsonov 1980, Xiao 1996, Nicholas 1998, Frage 2002, and others). Nearly all is of liquid drops, whose works were divided by 0.78, the median ratio of the liquids' measured tensions to the calculated surface energies. Only six pairs on these crystals were scored, too few for a verdict. Changes between Ag, Cu, Co and Ni on TiN were 0.89 J/m² off, against 1.68 for predicting none. The one change of substrate was 2.7 J/m² off, against a single doubtful angle for Co on ZrN, so the least change is supported only for a change of metal. On TiN and TiC, Ag, Cu, Co and Sn came out 0.5 to 1.2 J/m² too high. Pairs that reacted in the laboratory or were disputed were left out, though some are allowed here, such as Co on TiC. The angle was not scored, and the height is unchecked. Those six are all on the rock salt structure. Two that were found later, Cu on Mo₂C and Ag on Ti₂SnC, were missed by 0.1 and 0.2 J/m². The second was calculated to wet fully, so its value is just twice silver's surface energy. The other structures are unchecked, as are films of Sb, Bi and compounds.", "properties": {"work of adhesion": {"bar": "missed, with an error in a change of 1.30 J/m² where at most 0.45 was allowed, on 4 independent changes where 8 were needed", "least_change_taken_as_resolved": "1.5 J/m²"}}}, "known_limit": "The work to part is the strained film's, while the metal's surface energy is the unstrained one. The contact angle, the cap on the work of adhesion and any interface energy therefore mix the two, and may be biased where the strain changes the film's area by over 5%, as it does in this cell. The size of that bias wasn't calculated.", "warnings": ["The film is perfectly ordered, and none of its elements is let gather at a face. Its contact angle is only formal."], "work_of_adhesion_J_per_m2": 2.8, "work_to_part_J_per_m2": 2.8, "work_to_part_before_sides_relax_J_per_m2": 3.38, "work_to_part_by_PET_MAD_J_per_m2": 2.37, "given_back_as_sides_relax_J_per_m2": {"film": 0.46, "ceramic": 0.11}, "contact_angle_degrees": 43, "metal_surface_energy_J_per_m2": 1.61, "ceramic_surface_energy_mean_of_both_faces_J_per_m2": 3.87, "first_layer_above_highest_ceramic_atom_angstrom": 2.16, "first_layer_to_nearest_ceramic_atom": {"Cu–C": {"least_angstrom": 2.04, "mean_angstrom": 2.8, "film_atoms": 8, "film_atoms_near_the_least": 3, "near_means_within_angstrom": 0.35}, "Cu–Mo": {"least_angstrom": 2.52, "mean_angstrom": 2.65, "film_atoms": 8, "film_atoms_near_the_least": 8, "near_means_within_angstrom": 0.35}, "Zn–C": {"least_angstrom": 2.22, "mean_angstrom": 2.9, "film_atoms": 8, "film_atoms_near_the_least": 2, "near_means_within_angstrom": 0.35}, "Zn–Mo": {"least_angstrom": 2.71, "mean_angstrom": 2.77, "film_atoms": 8, "film_atoms_near_the_least": 8, "near_means_within_angstrom": 0.35}}, "in_the_top_angstrom_of_a_cell_of_the_bare_face": "1 Mo and 1 C", "area_angstrom2": 87.8, "film_principal_strains": [-0.0175, -0.065], "angle_as_laid_between_film_shortest_in_plane_bond_and_face_shortest_repeat_degrees": 29.5, "k_mesh": [3, 3, 1], "crystals": ["MoC is indexed in P-6m2, with a = 2.906 Å, c = 2.815 Å, as DFT relaxed it. It started from the Materials Project's entry mp-2305, which PET-MAD relaxed first.", "CuZn is indexed in Pm-3m, with a = 2.906 Å, as DFT relaxed it. It started from the Crystallography Open Database's entry 9008814, which PET-MAD relaxed first."], "structure_relaxed_by_PET_MAD": {"cell_angstrom": [[0.915, 8.136, 0.0], [-11.094, -2.712, 0.0], [0.0, 0.0, 27.438]], "elements": ["C", "C", "C", "C", "C", "C", "C", "C", "Mo", "Mo", "Mo", "Mo", "Mo", "Mo", "Mo", "Mo", "C", "C", "C", "C", "C", "C", "C", "C", "Mo", "Mo", "Mo", "Mo", "Mo", "Mo", "Mo", "Mo", "C", "C", "C", "C", "C", "C", "C", "C", "Mo", "Mo", "Mo", "Mo", "Mo", "Mo", "Mo", "Mo", "C", "C", "C", "C", "C", "C", "C", "C", "Mo", "Mo", "Mo", "Mo", "Mo", "Mo", "Mo", "Mo", "C", "C", "C", "C", "C", "C", "C", "C", "Mo", "Mo", "Mo", "Mo", "Mo", "Mo", "Mo", "Mo", "Zn", "Zn", "Zn", "Zn", "Zn", "Zn", "Zn", "Zn", "Cu", "Cu", "Cu", "Cu", "Cu", "Cu", "Cu", "Cu", "Zn", "Zn", "Zn", "Zn", "Zn", "Zn", "Zn", "Zn", "Cu", "Cu", "Cu", "Cu", "Cu", "Cu", "Cu", "Cu", "Zn", "Zn", "Zn", "Zn", "Zn", "Zn", "Zn", "Zn", "Cu", "Cu", "Cu", "Cu", "Cu", "Cu", "Cu", "Cu", "Zn", "Zn", "Zn", "Zn", "Zn", "Zn", "Zn", "Zn", "Cu", "Cu", "Cu", "Cu", "Cu", "Cu", "Cu", "Cu"], "positions_angstrom": [[-3.042, 0.386, 5.5], [-7.088, 0.386, 5.5], [-0.04, 3.098, 5.5], [-4.085, 3.098, 5.5], [-8.131, 3.098, 5.5], [-1.083, 5.81, 5.5], [-5.129, 5.81, 5.5], [-10.09, -2.326, 5.5], [-0.874, 1.22, 5.746], [-4.92, 1.22, 5.746], [-8.965, 1.22, 5.746], [-1.918, 3.932, 5.746], [-5.963, 3.932, 5.746], [-10.009, 3.932, 5.746], [-2.961, 6.644, 5.746], [-7.922, -1.492, 5.746], [-1.867, 2.395, 7.317], [-5.913, 2.395, 7.317], [-9.959, 2.395, 7.317], [-2.911, 5.107, 7.317], [-6.957, 5.107, 7.317], [0.091, 7.819, 7.317], [-4.869, -0.317, 7.317], [-8.915, -0.317, 7.317], [-2.868, 0.453, 7.6], [-6.914, 0.453, 7.6], [0.134, 3.165, 7.6], [-3.912, 3.165, 7.6], [-7.957, 3.165, 7.6], [-0.909, 5.877, 7.6], [-4.955, 5.877, 7.6], [-9.916, -2.259, 7.6], [-3.852, 1.631, 9.179], [-7.898, 1.631, 9.179], [-0.85, 4.343, 9.179], [-4.896, 4.343, 9.179], [-8.942, 4.343, 9.179], [-1.894, 7.055, 9.179], [-6.855, -1.081, 9.179], [-10.9, -1.081, 9.179], [-1.817, 2.419, 9.493], [-5.863, 2.411, 9.504], [-9.901, 2.416, 9.489], [-2.861, 5.125, 9.491], [-6.9, 5.121, 9.495], [0.147, 7.845, 9.488], [-4.82, -0.295, 9.491], [-8.863, -0.293, 9.49], [-1.74, 0.898, 11.075], [-5.792, 0.884, 11.077], [-9.826, 0.897, 11.072], [-2.779, 3.598, 11.065], [-6.823, 3.584, 11.099], [0.233, 6.327, 11.047], [-3.83, 6.304, 11.039], [-8.792, -1.829, 11.046], [-3.763, 1.657, 11.405], [-7.823, 1.658, 11.415], [-0.75, 4.392, 11.38], [-4.814, 4.352, 11.403], [-8.843, 4.378, 11.381], [-1.795, 7.104, 11.363], [-6.787, -1.051, 11.374], [-10.816, -1.032, 11.369], [-3.695, 0.102, 12.901], [-7.782, 0.111, 12.914], [-0.69, 2.87, 12.893], [-4.721, 2.81, 12.962], [-8.773, 2.861, 12.948], [-1.727, 5.595, 12.899], [-5.806, 5.548, 12.901], [-10.752, -2.555, 12.883], [-1.642, 0.947, 13.257], [-5.758, 0.86, 13.248], [-9.811, 0.905, 13.303], [-2.681, 3.662, 13.22], [-6.773, 3.619, 13.318], [0.32, 6.351, 13.196], [-3.785, 6.322, 13.161], [-8.758, -1.824, 13.208], [-1.638, 9.002, 15.829], [0.352, 13.354, 15.551], [-4.106, 7.864, 15.588], [-2.458, 13.042, 15.579], [-7.058, 7.82, 15.32], [-5.036, 12.006, 15.922], [-9.685, 6.968, 15.174], [-7.9, 11.177, 15.149], [-0.604, 11.128, 15.562], [0.418, 7.508, 15.672], [-3.345, 10.549, 14.95], [-1.828, 7.013, 14.572], [-5.797, 9.82, 15.635], [-5.652, 5.931, 14.882], [-8.956, 9.139, 15.938], [-7.949, 5.278, 15.695], [-1.957, 10.805, 17.688], [-1.055, 7.094, 17.703], [-4.671, 10.213, 17.785], [-3.775, 6.438, 17.729], [-7.429, 9.512, 17.756], [-6.491, 5.788, 17.687], [0.791, 11.493, 17.844], [-9.324, 5.089, 17.762], [-0.054, 9.296, 17.686], [-9.341, 11.011, 17.716], [-2.911, 8.618, 17.866], [-1.03, 13.012, 17.743], [-5.61, 8.007, 17.675], [-3.703, 12.396, 17.885], [-8.376, 7.293, 17.689], [-6.587, 11.718, 17.785], [-1.466, 8.981, 19.882], [0.378, 13.388, 19.882], [-4.239, 8.303, 19.882], [-2.395, 12.71, 19.882], [-7.012, 7.625, 19.882], [-5.168, 12.032, 19.882], [-9.786, 6.947, 19.882], [-7.942, 11.354, 19.882], [-0.544, 11.184, 19.882], [0.386, 7.455, 19.882], [-3.317, 10.506, 19.882], [-2.388, 6.777, 19.882], [-6.09, 9.828, 19.882], [-5.161, 6.099, 19.882], [-8.864, 9.15, 19.882], [-7.934, 5.421, 19.882], [-1.93, 10.845, 21.937], [-1.001, 7.116, 21.937], [-4.704, 10.167, 21.937], [-3.774, 6.438, 21.937], [-7.477, 9.489, 21.937], [-6.548, 5.76, 21.937], [0.843, 11.523, 21.937], [-9.321, 5.082, 21.937], [-0.079, 9.32, 21.938], [-9.328, 11.015, 21.938], [-2.852, 8.642, 21.938], [-1.008, 13.049, 21.938], [-5.626, 7.964, 21.938], [-3.782, 12.371, 21.938], [-8.399, 7.286, 21.938], [-6.555, 11.693, 21.938]]}, "structure_relaxed_by_DFT": {"cell_angstrom": [[0.915, 8.136, 0.0], [-11.094, -2.712, 0.0], [0.0, 0.0, 27.438]], "elements": ["C", "C", "C", "C", "C", "C", "C", "C", "Mo", "Mo", "Mo", "Mo", "Mo", "Mo", "Mo", "Mo", "C", "C", "C", "C", "C", "C", "C", "C", "Mo", "Mo", "Mo", "Mo", "Mo", "Mo", "Mo", "Mo", "C", "C", "C", "C", "C", "C", "C", "C", "Mo", "Mo", "Mo", "Mo", "Mo", "Mo", "Mo", "Mo", "C", "C", "C", "C", "C", "C", "C", "C", "Mo", "Mo", "Mo", "Mo", "Mo", "Mo", "Mo", "Mo", "C", "C", "C", "C", "C", "C", "C", "C", "Mo", "Mo", "Mo", "Mo", "Mo", "Mo", "Mo", "Mo", "Zn", "Zn", "Zn", "Zn", "Zn", "Zn", "Zn", "Zn", "Cu", "Cu", "Cu", "Cu", "Cu", "Cu", "Cu", "Cu", "Zn", "Zn", "Zn", "Zn", "Zn", "Zn", "Zn", "Zn", "Cu", "Cu", "Cu", "Cu", "Cu", "Cu", "Cu", "Cu", "Zn", "Zn", "Zn", "Zn", "Zn", "Zn", "Zn", "Zn", "Cu", "Cu", "Cu", "Cu", "Cu", "Cu", "Cu", "Cu", "Zn", "Zn", "Zn", "Zn", "Zn", "Zn", "Zn", "Zn", "Cu", "Cu", "Cu", "Cu", "Cu", "Cu", "Cu", "Cu"], "positions_angstrom": [[-3.042, 0.386, 5.5], [-7.088, 0.386, 5.5], [-0.04, 3.098, 5.5], [-4.085, 3.098, 5.5], [-8.131, 3.098, 5.5], [-1.083, 5.81, 5.5], [-5.129, 5.81, 5.5], [-10.09, -2.326, 5.5], [-0.874, 1.22, 5.746], [-4.92, 1.22, 5.746], [-8.965, 1.22, 5.746], [-1.918, 3.932, 5.746], [-5.963, 3.932, 5.746], [-10.009, 3.932, 5.746], [-2.961, 6.644, 5.746], [-7.922, -1.492, 5.746], [-1.867, 2.395, 7.317], [-5.913, 2.395, 7.317], [-9.959, 2.395, 7.317], [-2.911, 5.107, 7.317], [-6.957, 5.107, 7.317], [0.091, 7.819, 7.317], [-4.869, -0.317, 7.317], [-8.915, -0.317, 7.317], [-2.868, 0.453, 7.6], [-6.914, 0.453, 7.6], [0.134, 3.165, 7.6], [-3.912, 3.165, 7.6], [-7.957, 3.165, 7.6], [-0.909, 5.877, 7.6], [-4.955, 5.877, 7.6], [-9.916, -2.259, 7.6], [-3.852, 1.631, 9.179], [-7.898, 1.631, 9.179], [-0.85, 4.343, 9.179], [-4.896, 4.343, 9.179], [-8.942, 4.343, 9.179], [-1.894, 7.055, 9.179], [-6.855, -1.081, 9.179], [-10.9, -1.081, 9.179], [-1.819, 2.416, 9.487], [-5.863, 2.41, 9.498], [-9.904, 2.414, 9.484], [-2.861, 5.123, 9.485], [-6.904, 5.121, 9.488], [0.143, 7.841, 9.481], [-4.823, -0.298, 9.485], [-8.864, -0.294, 9.483], [-1.771, 0.888, 11.066], [-5.814, 0.866, 11.076], [-9.853, 0.886, 11.066], [-2.805, 3.595, 11.066], [-6.844, 3.575, 11.092], [0.211, 6.312, 11.046], [-3.855, 6.292, 11.042], [-8.812, -1.838, 11.045], [-3.79, 1.644, 11.396], [-7.846, 1.644, 11.395], [-0.78, 4.376, 11.371], [-4.842, 4.348, 11.385], [-8.871, 4.363, 11.359], [-1.822, 7.089, 11.356], [-6.814, -1.069, 11.365], [-10.842, -1.045, 11.348], [-3.716, 0.084, 12.895], [-7.826, 0.089, 12.904], [-0.732, 2.841, 12.863], [-4.752, 2.8, 12.96], [-8.811, 2.838, 12.916], [-1.75, 5.581, 12.895], [-5.838, 5.536, 12.897], [-10.792, -2.576, 12.832], [-1.642, 0.924, 13.215], [-5.784, 0.864, 13.218], [-9.825, 0.885, 13.251], [-2.724, 3.641, 13.186], [-6.789, 3.61, 13.266], [0.293, 6.34, 13.165], [-3.808, 6.313, 13.136], [-8.791, -1.836, 13.192], [-1.665, 9.02, 15.777], [0.303, 13.378, 15.558], [-4.126, 7.909, 15.589], [-2.493, 13.012, 15.572], [-7.101, 7.787, 15.351], [-5.078, 12.024, 15.898], [-9.705, 6.998, 15.224], [-7.919, 11.233, 15.118], [-0.61, 11.146, 15.5], [0.4, 7.522, 15.628], [-3.407, 10.559, 14.958], [-1.853, 7.015, 14.556], [-5.895, 9.836, 15.583], [-5.645, 5.966, 14.882], [-8.961, 9.204, 15.886], [-7.968, 5.304, 15.671], [-1.947, 10.804, 17.645], [-1.044, 7.112, 17.668], [-4.668, 10.213, 17.7], [-3.784, 6.441, 17.663], [-7.438, 9.508, 17.718], [-6.484, 5.785, 17.638], [0.798, 11.518, 17.797], [-9.326, 5.101, 17.731], [-0.018, 9.327, 17.544], [-9.323, 11.037, 17.639], [-2.916, 8.617, 17.809], [-1.036, 13.024, 17.681], [-5.623, 8.009, 17.624], [-3.695, 12.389, 17.827], [-8.376, 7.292, 17.584], [-6.61, 11.709, 17.725], [-1.462, 8.982, 19.818], [0.382, 13.389, 19.818], [-4.236, 8.304, 19.818], [-2.391, 12.711, 19.818], [-7.009, 7.626, 19.818], [-5.165, 12.033, 19.818], [-9.782, 6.947, 19.818], [-7.938, 11.355, 19.818], [-0.54, 11.185, 19.818], [0.389, 7.456, 19.818], [-3.313, 10.507, 19.818], [-2.384, 6.778, 19.818], [-6.087, 9.829, 19.818], [-5.158, 6.1, 19.818], [-8.86, 9.151, 19.818], [-7.931, 5.422, 19.818], [-1.927, 10.846, 21.873], [-0.998, 7.117, 21.873], [-4.7, 10.168, 21.873], [-3.771, 6.439, 21.873], [-7.474, 9.49, 21.873], [-6.544, 5.761, 21.873], [0.847, 11.524, 21.873], [-9.318, 5.083, 21.873], [-0.075, 9.32, 21.873], [-9.325, 11.016, 21.873], [-2.849, 8.642, 21.873], [-1.005, 13.05, 21.873], [-5.622, 7.964, 21.873], [-3.778, 12.372, 21.873], [-8.396, 7.286, 21.873], [-6.551, 11.694, 21.873]]}, "run_times": ["search of a film's placings with PET-MAD (144 atoms): 148 s on 16 vCPUs (AMD EPYC).", "r²SCAN+rVV10 relaxation of a slab, 5 runs (64 to 144 atoms): 59 to 933 s each on 16 vCPUs (AMD EPYC, Intel Xeon)."]}